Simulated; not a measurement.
{"formula": "Ti4PN3", "space_group": "P6_3/mmc", "property": "plasma frequency and Fermi velocity", "method": {"name": "r²SCAN", "program": "The DFT code and BoltzTraP2 26.3.1", "known_error": "In our tests on 28 metals, its plasma frequencies missed the measured ones by 13% in the median and were mostly too high, most of all in the magnets Fe and FeSn, at 1.7 and 2.6 times the measured."}, "notes": ["BoltzTraP2 interpolated the bands from 1600 irreducible k-points. The sums over the Fermi surface are at 300 K, without spin–orbit coupling. The plasma frequency is Drude's, unscreened. All electrons are taken to have one mean free path λ, which isn't calculated. Correlations that make electrons heavier are left out."], "structure": {"cell": {"a": 3.06, "c": 21.176}, "sites": [["Ti", "4e", 0, 0, 0.1679], ["Ti", "4f", "1/3", "2/3", 0.0588], ["P", "2c", "1/3", "2/3", 0.25], ["N", "2a", 0, 0, 0], ["N", "4f", "1/3", "2/3", 0.6135]], "relaxed_in": "r²SCAN", "starting_structure": "a calculated one from the Open Quantum Materials Database"}, "values": {"plasma_frequency_eV": 2.98, "rms_fermi_velocity_1e5_m_per_s": 3.57, "resistivity_times_mean_free_path_1e-16_ohm_m2": 21.1, "lowest_plasma_frequency_eV": 2.89, "highest_plasma_frequency_eV": 3.17, "resistivity_times_mean_free_path_along_best_axis_1e-16_ohm_m2": 19.4, "resistivity_times_mean_free_path_along_worst_axis_1e-16_ohm_m2": 22.1}, "ground_state": {"method": "r²SCAN", "program": "dft", "energy_above_hull_meV_per_atom": 54, "magnetic_order": "none"}, "notes_on_the_results": {"notes": ["The plasma frequency is 2.89 eV in the ab plane and 3.17 along c, with a root mean square of 2.98. On their own k-mesh, these sums have 0.29 states per eV and atom at the Fermi level.", "The resistivity times λ is 22.1 × 10⁻¹⁶ Ω m² in the ab plane and 19.4 along c, with a harmonic mean of 21.1."]}, "run_times": {"this_property": ["r²SCAN single point with band energies, 10 runs (16 atoms, 338 k-points): from 9 s (bands at 54 k-points) to 30 s (bands at 800 k-points) on 16 vCPUs (AMD EPYC), summing to 3.0 min.", "BoltzTraP2, band interpolation and Boltzmann transport, 5 runs (16 atoms): from 4 s (15 bands, 54 irreducible k-points) to 23 s (15 bands, 1,600 irreducible k-points) on 4 vCPUs (Intel Xeon), summing to 44 s.", "Together these used 52 vCPU-minutes."]}}